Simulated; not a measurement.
{"formula": "Zr2Pt3Zn", "space_group": "P4mm", "property": "plasma frequency and Fermi velocity", "method": {"name": "r²SCAN", "program": "The DFT code and BoltzTraP2 26.3.1", "known_error": "In our tests on 28 metals, its plasma frequencies missed the measured ones by 13% in the median and were mostly too high, most of all in the magnets Fe and FeSn, at 1.7 and 2.6 times the measured."}, "notes": ["BoltzTraP2 interpolated the bands from 192 irreducible k-points. The sums over the Fermi surface are at 300 K, without spin–orbit coupling. The plasma frequency is Drude's, unscreened. All electrons are taken to have one mean free path λ, which isn't calculated. Correlations that make electrons heavier are left out."], "structure": {"cell": {"a": 3.499, "c": 8.523}, "sites": [["Zr", "1a", 0, 0, 0], ["Zr", "1b", 0.5, 0.5, 0.481], ["Pt", "1a", 0, 0, 0.3326], ["Pt", "1a", 0, 0, 0.6723], ["Pt", "1b", 0.5, 0.5, 0.1355], ["Zn", "1b", 0.5, 0.5, 0.811]], "relaxed_in": "r²SCAN", "starting_structure": "a calculated one from the Open Quantum Materials Database"}, "values": {"plasma_frequency_eV": 3.97, "rms_fermi_velocity_1e5_m_per_s": 5.34, "resistivity_times_mean_free_path_1e-16_ohm_m2": 17.6, "lowest_plasma_frequency_eV": 3.27, "highest_plasma_frequency_eV": 4.27, "resistivity_times_mean_free_path_along_best_axis_1e-16_ohm_m2": 15.4, "resistivity_times_mean_free_path_along_worst_axis_1e-16_ohm_m2": 24.9}, "ground_state": {"method": "r²SCAN", "program": "dft", "energy_above_hull_meV_per_atom": 40, "magnetic_order": "none"}, "notes_on_the_results": {"notes": ["The plasma frequency is 4.27 eV in the ab plane and 3.27 along c, with a root mean square of 3.97. On their own k-mesh, these sums have 0.37 states per eV and atom at the Fermi level.", "The resistivity times λ is 15.4 × 10⁻¹⁶ Ω m² in the ab plane and 24.9 along c, with a harmonic mean of 17.6."]}, "run_times": {"this_property": ["r²SCAN single point with band energies, 3 runs (6 atoms, 432 k-points): from 15 s (bands at 84 k-points) to 34 s (bands at 320 k-points) on 4 vCPUs (AMD EPYC), summing to 77 s.", "BoltzTraP2, band interpolation and Boltzmann transport, 2 runs (6 atoms, 4 bands): 5 s (192 irreducible k-points) and 6 s (84 irreducible k-points) on 4 vCPUs (Intel Xeon).", "Together these used 5.9 vCPU-minutes."]}}